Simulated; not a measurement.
{"formula": "BaSi2O5", "space_group": "Pnma", "property": "permittivity and refractive index", "units": {}, "notes": ["The starting structure is a measured one from the Crystallography Open Database, with 32 atoms in the primitive cell.", "A method without structure_from relaxed the crystal itself. Its time sums all of its runs on this crystal, with any search of magnetic orders. A method with structure_from starts from that ground state, whose runs its time leaves out, and so does one with relaxed_again_from, which then relaxes the crystal by its own method. Runs on elements and free atoms, which many crystals share, are mostly left out too. Machines differ, so like runs' times can differ severalfold. K-points are counted before symmetry."], "notes_on_several_methods": [{"methods": ["B3LYP", "HSE06", "HSE06+D3", "HSEsol", "PBE0", "r²SCAN0", "r²SCANh"], "note": "The force constants come from a coarser k-mesh than usual, and are corrected by the change that r²SCAN shows between the two."}], "calculated": {"the local density approximation": [{"method": "LDA", "program": "our DFT code", "structure_from": "LDA", "calculation": "the dielectric response", "qualified_as": {"refractive index": "of the electrons alone, at long wavelengths", "birefringence": "of the electrons alone, at long wavelengths; in size"}, "values": {"static permittivity": 7.83, "electronic permittivity": 2.84, "refractive index": 1.69, "birefringence": 0.034}, "details": {"static permittivity": "a mean over directions, with 6.6 along a, 8.41 along b and 8.49 along c of the calculated Pnma cell", "electronic permittivity": "a mean over directions, with 2.89 along a, 2.86 along b and 2.78 along c of the calculated Pnma cell", "refractive index": "a mean over directions, with 1.7 along a, 1.69 along b and 1.67 along c of the calculated Pnma cell"}, "vCPU_hours": 0.47, "longest_run": "Our DFT code, LDA DFPT Γ-point phonons, permittivity and Born charges with their ground state (32 atoms, 24 k-points, further k-points of its own for the field's response): 1.8 min on 16 vCPUs (Intel Xeon)"}], "GGAs": [{"method": "BLYP", "program": "our DFT code", "structure_from": "BLYP", "calculation": "the dielectric response", "qualified_as": {"refractive index": "of the electrons alone, at long wavelengths", "birefringence": "of the electrons alone, at long wavelengths; in size"}, "values": {"static permittivity": 8.96, "electronic permittivity": 2.65, "refractive index": 1.63, "birefringence": 0.0273}, "details": {"static permittivity": "a mean over directions, with 7.17 along a, 10.1 along b and 9.58 along c of the calculated Pnma cell", "electronic permittivity": "a mean over directions, with 2.69 along a, 2.67 along b and 2.6 along c of the calculated Pnma cell", "refractive index": "a mean over directions, with 1.64 along a, 1.63 along b and 1.61 along c of the calculated Pnma cell"}, "vCPU_hours": 1.2, "longest_run": "Our DFT code, BLYP DFPT Γ-point phonons, permittivity and Born charges with their ground state (32 atoms, 24 k-points, further k-points of its own for the field's response): 4.4 min on 16 vCPUs (Intel Xeon)"}, {"method": "PBE", "program": "our DFT code", "structure_from": "PBE", "calculation": "the dielectric response", "qualified_as": {"refractive index": "of the electrons alone, at long wavelengths", "birefringence": "of the electrons alone, at long wavelengths; in size"}, "values": {"static permittivity": 8.89, "electronic permittivity": 2.73, "refractive index": 1.65, "birefringence": 0.0303}, "details": {"static permittivity": "a mean over directions, with 7.17 along a, 9.88 along b and 9.64 along c of the calculated Pnma cell", "electronic permittivity": "a mean over directions, with 2.77 along a, 2.75 along b and 2.67 along c of the calculated Pnma cell", "refractive index": "a mean over directions, with 1.66 along a, 1.66 along b and 1.63 along c of the calculated Pnma cell"}, "vCPU_hours": 3.2, "longest_run": "Our DFT code, PBE DFPT Γ-point phonons, permittivity and Born charges with their ground state (32 atoms, 24 k-points): 12 min on 16 vCPUs (Intel Xeon)"}, {"method": "PBEsol", "program": "our DFT code", "structure_from": "PBEsol", "calculation": "the dielectric response", "qualified_as": {"refractive index": "of the electrons alone, at long wavelengths", "birefringence": "of the electrons alone, at long wavelengths; in size"}, "values": {"static permittivity": 8.4, "electronic permittivity": 2.81, "refractive index": 1.68, "birefringence": 0.0332}, "details": {"static permittivity": "a mean over directions, with 6.9 along a, 9.13 along b and 9.15 along c of the calculated Pnma cell", "electronic permittivity": "a mean over directions, with 2.86 along a, 2.83 along b and 2.74 along c of the calculated Pnma cell", "refractive index": "a mean over directions, with 1.69 along a, 1.68 along b and 1.66 along c of the calculated Pnma cell"}, "vCPU_hours": 0.2, "longest_run": "Our DFT code, PBEsol DFPT Γ-point phonons, permittivity and Born charges with their ground state (32 atoms, 24 k-points, further k-points of its own for the field's response): 45 s on 16 vCPUs (AMD EPYC)"}, {"method": "revPBE", "program": "our DFT code", "structure_from": "revPBE", "calculation": "the dielectric response", "qualified_as": {"refractive index": "of the electrons alone, at long wavelengths", "birefringence": "of the electrons alone, at long wavelengths; in size"}, "values": {"static permittivity": 9.65, "electronic permittivity": 2.68, "refractive index": 1.64, "birefringence": 0.0287}, "details": {"static permittivity": "a mean over directions, with 7.62 along a, 11.1 along b and 10.2 along c of the calculated Pnma cell", "electronic permittivity": "a mean over directions, with 2.71 along a, 2.7 along b and 2.62 along c of the calculated Pnma cell", "refractive index": "a mean over directions, with 1.65 along a, 1.64 along b and 1.62 along c of the calculated Pnma cell"}, "vCPU_hours": 0.5, "longest_run": "Our DFT code, revPBE DFPT Γ-point phonons, permittivity and Born charges with their ground state (32 atoms, 24 k-points, further k-points of its own for the field's response): 1.9 min on 16 vCPUs (AMD EPYC)"}, {"method": "RPBE", "program": "our DFT code", "structure_from": "RPBE", "calculation": "the dielectric response", "qualified_as": {"refractive index": "of the electrons alone, at long wavelengths", "birefringence": "of the electrons alone, at long wavelengths; in size"}, "values": {"static permittivity": 9.87, "electronic permittivity": 2.66, "refractive index": 1.63, "birefringence": 0.0283}, "details": {"static permittivity": "a mean over directions, with 7.76 along a, 11.5 along b and 10.4 along c of the calculated Pnma cell", "electronic permittivity": "a mean over directions, with 2.7 along a, 2.69 along b and 2.61 along c of the calculated Pnma cell", "refractive index": "a mean over directions, with 1.64 along a, 1.64 along b and 1.61 along c of the calculated Pnma cell"}, "vCPU_hours": 0.22, "longest_run": "Our DFT code, RPBE DFPT Γ-point phonons, permittivity and Born charges with their ground state (32 atoms, 24 k-points, further k-points of its own for the field's response): 50 s on 16 vCPUs (AMD EPYC)"}], "GGAs with dispersion forces": [{"method": "PBE+D3", "program": "our DFT code", "structure_from": "PBE+D3", "calculation": "the dielectric response", "qualified_as": {"refractive index": "of the electrons alone, at long wavelengths", "birefringence": "of the electrons alone, at long wavelengths; in size"}, "values": {"static permittivity": 8.25, "electronic permittivity": 2.77, "refractive index": 1.67, "birefringence": 0.0327}, "details": {"static permittivity": "a mean over directions, with 6.89 along a, 8.84 along b and 9.02 along c of the calculated Pnma cell", "electronic permittivity": "a mean over directions, with 2.82 along a, 2.8 along b and 2.71 along c of the calculated Pnma cell", "refractive index": "a mean over directions, with 1.68 along a, 1.67 along b and 1.65 along c of the calculated Pnma cell"}, "vCPU_hours": 3.1, "longest_run": "Our DFT code, PBE+D3 DFPT Γ-point phonons, permittivity and Born charges with their ground state (32 atoms, 24 k-points): 11 min on 16 vCPUs (Intel Xeon)"}, {"method": "revPBE+D3", "program": "our DFT code", "structure_from": "revPBE+D3", "calculation": "the dielectric response", "qualified_as": {"refractive index": "of the electrons alone, at long wavelengths", "birefringence": "of the electrons alone, at long wavelengths; in size"}, "values": {"static permittivity": 8.33, "electronic permittivity": 2.76, "refractive index": 1.66, "birefringence": 0.0333}, "details": {"static permittivity": "a mean over directions, with 7.02 along a, 8.82 along b and 9.15 along c of the calculated Pnma cell", "electronic permittivity": "a mean over directions, with 2.8 along a, 2.79 along b and 2.69 along c of the calculated Pnma cell", "refractive index": "a mean over directions, with 1.67 along a, 1.67 along b and 1.64 along c of the calculated Pnma cell"}, "vCPU_hours": 0.22, "longest_run": "Our DFT code, revPBE+D3 DFPT Γ-point phonons, permittivity and Born charges with their ground state (32 atoms, 24 k-points, further k-points of its own for the field's response): 49 s on 16 vCPUs (AMD EPYC)"}], "meta-GGAs": [{"method": "r²SCAN", "program": "our DFT code", "structure_from": "r²SCAN", "calculation": "the dielectric response", "qualified_as": {"refractive index": "of the electrons alone, at long wavelengths", "birefringence": "of the electrons alone, at long wavelengths; in size"}, "values": {"static permittivity": 7.69, "electronic permittivity": 2.63, "refractive index": 1.62, "birefringence": 0.0281}, "details": {"static permittivity": "a mean over directions, with 6.44 along a, 8.21 along b and 8.43 along c of the calculated Pnma cell", "electronic permittivity": "a mean over directions, with 2.67 along a, 2.65 along b and 2.58 along c of the calculated Pnma cell", "refractive index": "a mean over directions, with 1.63 along a, 1.63 along b and 1.6 along c of the calculated Pnma cell"}, "vCPU_hours": 0.32, "longest_run": "Our DFT code, r²SCAN DFPT Γ-point phonons, permittivity and Born charges with their ground state (32 atoms, 24 k-points, further k-points of its own for the field's response): 73 s on 16 vCPUs (AMD EPYC)"}, {"method": "r²SCAN", "program": "VASP 6.6.1", "structure_from": "r²SCAN", "calculation": "the dielectric response", "qualified_as": {"refractive index": "of the electrons alone, at long wavelengths", "birefringence": "of the electrons alone, at long wavelengths; in size"}, "notes": ["VASP calculated the response to a field from finite fields, and the vibrations at Γ from displacements in r²SCAN, for the crystal as our DFT code relaxed it."], "values": {"static permittivity": 7.7, "electronic permittivity": 2.63, "refractive index": 1.62, "birefringence": 0.0276}, "details": {"static permittivity": "a mean over directions, with 6.44 along a, 8.21 along b and 8.43 along c of the calculated Pnma cell", "electronic permittivity": "a mean over directions, with 2.66 along a, 2.64 along b and 2.57 along c of the calculated Pnma cell", "refractive index": "a mean over directions, with 1.63 along a, 1.63 along b and 1.6 along c of the calculated Pnma cell"}}, {"method": "r²SCAN", "program": "our DFT code", "structure_from": "r²SCAN+rVV10", "calculation": "the dielectric response", "qualified_as": {"refractive index": "of the electrons alone, at long wavelengths", "birefringence": "of the electrons alone, at long wavelengths; in size"}, "values": {"electronic permittivity": 2.65, "refractive index": 1.63, "birefringence": 0.0292}, "details": {"electronic permittivity": "a mean over directions, with 2.69 along a, 2.67 along b and 2.6 along c of the calculated Pnma cell", "refractive index": "a mean over directions, with 1.64 along a, 1.63 along b and 1.61 along c of the calculated Pnma cell"}, "vCPU_hours": 1.3, "longest_run": "Our DFT code, r²SCAN+rVV10 finite-difference Γ-point phonons with their ground state (32 atoms, 24 k-points): 4.3 min on 16 vCPUs (Intel Xeon)", "time_is_shared_with": ["r²SCAN+rVV10"]}, {"method": "r²SCAN", "program": "our DFT code", "structure_from": "r²SCAN+D4", "calculation": "the dielectric response", "qualified_as": {"refractive index": "of the electrons alone, at long wavelengths", "birefringence": "of the electrons alone, at long wavelengths; in size"}, "values": {"electronic permittivity": 2.64, "refractive index": 1.63, "birefringence": 0.0288}, "details": {"electronic permittivity": "a mean over directions, with 2.68 along a, 2.66 along b and 2.59 along c of the calculated Pnma cell", "refractive index": "a mean over directions, with 1.64 along a, 1.63 along b and 1.61 along c of the calculated Pnma cell"}, "vCPU_hours": 0.6, "longest_run": "Our DFT code, r²SCAN+D4 finite-difference Γ-point phonons with their ground state (32 atoms, 24 k-points): 1.9 min on 16 vCPUs (AMD EPYC)", "time_is_shared_with": ["r²SCAN+D4"]}, {"method": "r²SCAN+D3", "program": "our DFT code", "structure_from": "r²SCAN+D3", "calculation": "the dielectric response", "qualified_as": {"refractive index": "of the electrons alone, at long wavelengths", "birefringence": "of the electrons alone, at long wavelengths; in size"}, "values": {"static permittivity": 7.46, "electronic permittivity": 2.65, "refractive index": 1.63, "birefringence": 0.0291}, "details": {"static permittivity": "a mean over directions, with 6.34 along a, 7.88 along b and 8.15 along c of the calculated Pnma cell", "electronic permittivity": "a mean over directions, with 2.69 along a, 2.66 along b and 2.59 along c of the calculated Pnma cell", "refractive index": "a mean over directions, with 1.64 along a, 1.63 along b and 1.61 along c of the calculated Pnma cell"}, "vCPU_hours": 0.52, "longest_run": "Our DFT code, r²SCAN+D3 DFPT Γ-point phonons, permittivity and Born charges with their ground state (32 atoms, 24 k-points, further k-points of its own for the field's response): 1.9 min on 16 vCPUs (AMD EPYC)"}, {"method": "r²SCAN+D4", "program": "our DFT code", "structure_from": "r²SCAN+D4", "calculation": "the dielectric response", "values": {"static permittivity": 7.52}, "details": {"static permittivity": "a mean over directions, with 6.36 along a, 7.97 along b and 8.22 along c of the calculated Pnma cell"}, "vCPU_hours": 0.6, "longest_run": "Our DFT code, r²SCAN+D4 finite-difference Γ-point phonons with their ground state (32 atoms, 24 k-points): 1.9 min on 16 vCPUs (AMD EPYC)", "time_is_shared_with": ["r²SCAN"]}, {"method": "r²SCAN+rVV10", "program": "our DFT code", "structure_from": "r²SCAN+rVV10", "calculation": "the dielectric response", "values": {"static permittivity": 7.38}, "details": {"static permittivity": "a mean over directions, with 6.32 along a, 7.77 along b and 8.05 along c of the calculated Pnma cell"}, "vCPU_hours": 1.3, "longest_run": "Our DFT code, r²SCAN+rVV10 finite-difference Γ-point phonons with their ground state (32 atoms, 24 k-points): 4.3 min on 16 vCPUs (Intel Xeon)", "time_is_shared_with": ["r²SCAN"]}], "hybrid functionals": [{"method": "B3LYP", "program": "our DFT code", "structure_from": "B3LYP", "calculation": "the dielectric response", "qualified_as": {"refractive index": "of the electrons alone, at long wavelengths", "birefringence": "of the electrons alone, at long wavelengths; in size"}, "values": {"static permittivity": 8.25, "electronic permittivity": 2.51, "refractive index": 1.58, "birefringence": 0.0234}, "details": {"static permittivity": "a mean over directions, with 6.64 along a, 9.16 along b and 8.97 along c of the calculated Pnma cell", "electronic permittivity": "a mean over directions, with 2.54 along a, 2.52 along b and 2.47 along c of the calculated Pnma cell", "refractive index": "a mean over directions, with 1.59 along a, 1.59 along b and 1.57 along c of the calculated Pnma cell"}, "vCPU_hours": 17, "longest_run": "Our DFT code, B3LYP DFPT Γ-point phonons with their ground state (32 atoms, 8 k-points): 25 min on 32 vCPUs (Intel Xeon)"}, {"method": "HSE06", "program": "our DFT code", "structure_from": "HSE06", "calculation": "the dielectric response", "qualified_as": {"refractive index": "of the electrons alone, at long wavelengths", "birefringence": "of the electrons alone, at long wavelengths; in size"}, "values": {"static permittivity": 8.22, "electronic permittivity": 2.54, "refractive index": 1.59, "birefringence": 0.0254}, "details": {"static permittivity": "a mean over directions, with 6.62 along a, 9.01 along b and 9.03 along c of the calculated Pnma cell", "electronic permittivity": "a mean over directions, with 2.57 along a, 2.55 along b and 2.49 along c of the calculated Pnma cell", "refractive index": "a mean over directions, with 1.6 along a, 1.6 along b and 1.58 along c of the calculated Pnma cell"}, "vCPU_hours": 4.5, "longest_run": "Our DFT code, HSE06 DFPT permittivity and Born charges with their ground state (32 atoms, 6 k-points): 8.9 min on 16 vCPUs (AMD EPYC)"}, {"method": "HSE06+D3", "program": "our DFT code", "structure_from": "HSE06+D3", "calculation": "the dielectric response", "qualified_as": {"refractive index": "of the electrons alone, at long wavelengths", "birefringence": "of the electrons alone, at long wavelengths; in size"}, "values": {"static permittivity": 7.51, "electronic permittivity": 2.59, "refractive index": 1.61, "birefringence": 0.0279}, "details": {"static permittivity": "a mean over directions, with 6.3 along a, 7.96 along b and 8.25 along c of the calculated Pnma cell", "electronic permittivity": "a mean over directions, with 2.63 along a, 2.6 along b and 2.54 along c of the calculated Pnma cell", "refractive index": "a mean over directions, with 1.62 along a, 1.61 along b and 1.59 along c of the calculated Pnma cell"}, "vCPU_hours": 5.8, "longest_run": "Our DFT code, HSE06+D3 DFPT Γ-point phonons with their ground state (32 atoms, 8 k-points): 15 min on 16 vCPUs (Intel Xeon)"}, {"method": "HSEsol", "program": "our DFT code", "structure_from": "HSEsol", "calculation": "the dielectric response", "qualified_as": {"refractive index": "of the electrons alone, at long wavelengths", "birefringence": "of the electrons alone, at long wavelengths; in size"}, "values": {"static permittivity": 7.81, "electronic permittivity": 2.59, "refractive index": 1.61, "birefringence": 0.027}, "details": {"static permittivity": "a mean over directions, with 6.42 along a, 8.45 along b and 8.57 along c of the calculated Pnma cell", "electronic permittivity": "a mean over directions, with 2.63 along a, 2.6 along b and 2.54 along c of the calculated Pnma cell", "refractive index": "a mean over directions, with 1.62 along a, 1.61 along b and 1.59 along c of the calculated Pnma cell"}, "vCPU_hours": 8.6, "longest_run": "Our DFT code, HSEsol DFPT Γ-point phonons with their ground state (32 atoms, 8 k-points): 21 min on 16 vCPUs (AMD EPYC)"}, {"method": "PBE0", "program": "our DFT code", "structure_from": "PBE0", "calculation": "the dielectric response", "qualified_as": {"refractive index": "of the electrons alone, at long wavelengths", "birefringence": "of the electrons alone, at long wavelengths; in size"}, "values": {"static permittivity": 8.12, "electronic permittivity": 2.54, "refractive index": 1.59, "birefringence": 0.0254}, "details": {"static permittivity": "a mean over directions, with 6.57 along a, 8.86 along b and 8.93 along c of the calculated Pnma cell", "electronic permittivity": "a mean over directions, with 2.57 along a, 2.55 along b and 2.49 along c of the calculated Pnma cell", "refractive index": "a mean over directions, with 1.6 along a, 1.6 along b and 1.58 along c of the calculated Pnma cell"}, "vCPU_hours": 16, "longest_run": "Our DFT code, PBE0 DFPT Γ-point phonons with their ground state (32 atoms, 8 k-points): 48 min on 16 vCPUs (Intel Xeon)"}, {"method": "r²SCAN0", "program": "our DFT code", "structure_from": "r²SCAN0", "calculation": "the dielectric response", "qualified_as": {"refractive index": "of the electrons alone, at long wavelengths", "birefringence": "of the electrons alone, at long wavelengths; in size"}, "values": {"static permittivity": 7.37, "electronic permittivity": 2.49, "refractive index": 1.58, "birefringence": 0.0242}, "details": {"static permittivity": "a mean over directions, with 6.15 along a, 7.86 along b and 8.1 along c of the calculated Pnma cell", "electronic permittivity": "a mean over directions, with 2.53 along a, 2.5 along b and 2.45 along c of the calculated Pnma cell", "refractive index": "a mean over directions, with 1.59 along a, 1.58 along b and 1.57 along c of the calculated Pnma cell"}, "vCPU_hours": 11, "longest_run": "Our DFT code, r²SCAN0 DFPT Γ-point phonons with their ground state (32 atoms, 8 k-points): 29 min on 16 vCPUs (AMD EPYC)"}, {"method": "r²SCANh", "program": "our DFT code", "structure_from": "r²SCANh", "calculation": "the dielectric response", "qualified_as": {"refractive index": "of the electrons alone, at long wavelengths", "birefringence": "of the electrons alone, at long wavelengths; in size"}, "values": {"static permittivity": 7.55, "electronic permittivity": 2.56, "refractive index": 1.6, "birefringence": 0.026}, "details": {"static permittivity": "a mean over directions, with 6.31 along a, 8.05 along b and 8.29 along c of the calculated Pnma cell", "electronic permittivity": "a mean over directions, with 2.6 along a, 2.58 along b and 2.52 along c of the calculated Pnma cell", "refractive index": "a mean over directions, with 1.61 along a, 1.61 along b and 1.59 along c of the calculated Pnma cell"}, "vCPU_hours": 9.2, "longest_run": "Our DFT code, r²SCANh DFPT Γ-point phonons with their ground state (32 atoms, 8 k-points): 28 min on 16 vCPUs (AMD EPYC)"}]}}